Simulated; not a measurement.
{"case": "Se in place of As at the interface of In₀.₂₅Ga₀.₇₅As on GaAs(001)", "method": "The results below are calculated by density functional theory, and not measured. Each follows the name of its functional. The learned potential PET-MAD relaxed 72 starting structures. From its lowest and displacements of the best, r²SCAN in our DFT code (PAW, 500 eV, Gaussian smearing of 0.1 eV) relaxed 18 to 0.02 eV/Å on a shifted 3×3 k-mesh, and gave the listed sites' values on 7×7. The cell keeps the clean superlattice's size. HSE06, also in our DFT code, ran on the whole cell at r²SCAN's structures. Its value is its difference from r²SCAN on 2×2, added to r²SCAN's. Taking that on 2×2 with another shift instead moves the energies and shifts that are given by up to 0.01 eV. Band edges are the bulk crystal's in the same functional, placed in the cell by the potential at its atoms. For the lower density, only each region's lowest site, and any undistorted rival of a distorted one, were relaxed again by r²SCAN in a wider cell, with spin where they had it and values on 4×4. The meshes leave a change of under about 0.03 eV between the densities unresolved. A site has spin only where a moment is given. Nothing has spin–orbit coupling.", "check_against_measurements": "Eight partition energies, of B, P and As between Si or Ge and SiGe and of Be and Zn at junctions on GaAs and InP, were compared with values worked out from measured concentrations, after scaling to the measured alloy where that differed. r²SCAN had the preferred side right in all eight and missed them by 0.05 eV (root mean square), and HSE06 by 0.07 eV, against 0.12 eV for guessing no preference. Arsenic was tested only against Ge, and the values on Si are means over two ordered alloys, of which that with 25% Ge gave P no preference. No measurement tested the segregation energies to the interface itself, the shifts, the offsets, any interstitial, any other dopant or host, or any other sort of junction.", "numerical_checks": "In 13 cases at such junctions, r²SCAN single points in VASP came within 0.02 eV of our DFT code's for one segregation energy each and any shift, and a finer k-mesh moved those by up to 0.02 eV. A longer search found no lower site for that energy. In eight more, with Li, Na, Cu, Br, Tl, Pb, Sc and Cd, r²SCAN in VASP came within 0.03 eV.", "limits": "This is one ordered interface at 0 K, with one dopant atom in each cell. It has no steps, dislocations, vacancies, clusters or second phases, which can dominate a real sample, and nothing tests whether so much of the dopant would dissolve.", "interface": "Calculated figures here are r²SCAN's, unless another method is named. The cell is a coherent (001) superlattice of 28 Å of GaAs and 29 Å of In₀.₂₅Ga₀.₇₅As, in the zinc-blende structure, at r²SCAN's lattice constant of GaAs (a = 5.667 Å). The In₀.₂₅Ga₀.₇₅As is compressed by 2.0% in the plane. The In₀.₂₅Ga₀.₇₅As is an ordered stand-in for the random alloy, in which every As has one In and three Ga neighbours. Its cation planes are alternately half In and pure Ga, and the boundary is taken at the plane of Ga before the first with In. The atoms and the period were relaxed in r²SCAN from the ideal lattice's sites. No intermixed or stepped interface was tried, and there are no dislocations.", "definitions": "The segregation energy is that of the cell with Se on the lowest site found at the interface, less that with it on the lowest found in one side's interior, both in place of As. It is negative where the dopant prefers the interface, which reaches from about 4.5 Å under the boundary to 3.7 Å over it. The boundary is the height at which GaAs, below, meets In₀.₂₅Ga₀.₇₅As. The energies in sites count from that lowest site at the interface. Every cell is neutral and has one dopant, so in an interior too the dopants form a sheet. Its carriers can pass to the other side, 1 to 2 nm away, so that reference isn't a bulk crystal's at a set Fermi level. The shift is the rise that the dopant gives to the bands of In₀.₂₅Ga₀.₇₅As against those of GaAs, from the electrostatic potential at each side's deep atoms, followed along its slope to the boundary. Only one of the cell's two interfaces is doped. An offset is the edge of In₀.₂₅Ga₀.₇₅As less that of GaAs. It wasn't tried in place of Ga or In or as an interstitial, where it may lie lower.", "dopant_density_in_1e14_per_cm2": 1.56, "segregation_energy_eV": {"from the interior of GaAs": {"r2SCAN": -0.12, "HSE06": -0.11}, "from the interior of In₀.₂₅Ga₀.₇₅As": {"r2SCAN": 0.05, "HSE06": 0.04}}, "band_offset_shift_eV": {"r2SCAN": null, "HSE06": null}, "lowest_site_at_the_interface": {"relaxed_in": "r2SCAN", "place": "the first atomic layer of In₀.₂₅Ga₀.₇₅As", "sort": "in place of As", "height_over_the_boundary_A": 1.4, "neighbours": "3 Ga at 2.55 to 2.58 Å and 1 In at 2.68 Å", "replaces_atom": 81}, "partition_energy_eV": {"inside In₀.₂₅Ga₀.₇₅As less inside GaAs": {"r2SCAN": -0.17, "HSE06": -0.15}}, "band_offsets_eV": {"r2SCAN": {"clean": {"valence": 0.11, "conduction": -0.23}}, "HSE06": {"clean": {"valence": 0.12, "conduction": -0.24}}}, "at_a_lower_density_in_r2SCAN": {"dopant_density_in_1e14_per_cm2": 0.78, "segregation_energy_eV": {"from the interior of GaAs": -0.14, "from the interior of In₀.₂₅Ga₀.₇₅As": 0.06}, "band_offset_shift_eV": null, "neighbours_at_the_interface": "3 Ga at 2.56 to 2.57 Å and 1 In at 2.68 Å"}, "sites": [{"relaxed_in": "r2SCAN", "place": "the interior of GaAs", "sort": "in place of As", "height_over_the_boundary_A": -15.6, "neighbours": "4 Ga at 2.56 Å", "replaces_atom": 33, "counts_as_the_interface": false, "energy_eV": {"r2SCAN": 0.12, "HSE06": 0.11}}, {"relaxed_in": "r2SCAN", "place": "the eighth atomic layer of GaAs", "sort": "in place of As", "height_over_the_boundary_A": -9.9, "neighbours": "4 Ga at 2.56 Å", "replaces_atom": 49, "counts_as_the_interface": false, "energy_eV": {"r2SCAN": 0.12}}, {"relaxed_in": "r2SCAN", "place": "the fourth atomic layer of GaAs", "sort": "in place of As", "height_over_the_boundary_A": -4.3, "neighbours": "4 Ga at 2.55 to 2.57 Å", "replaces_atom": 65, "counts_as_the_interface": true, "energy_eV": {"r2SCAN": 0.1}, "band_offset_shift_eV": {"r2SCAN": null}}, {"relaxed_in": "r2SCAN", "place": "the second atomic layer of GaAs", "sort": "in place of As", "height_over_the_boundary_A": -1.4, "neighbours": "4 Ga at 2.54 to 2.57 Å", "replaces_atom": 73, "counts_as_the_interface": true, "energy_eV": {"r2SCAN": 0.09, "HSE06": 0.08}, "band_offset_shift_eV": {"r2SCAN": null, "HSE06": null}}, {"relaxed_in": "r2SCAN", "place": "the first atomic layer of In₀.₂₅Ga₀.₇₅As", "sort": "in place of As", "height_over_the_boundary_A": 1.4, "neighbours": "3 Ga at 2.55 to 2.58 Å and 1 In at 2.68 Å", "replaces_atom": 81, "counts_as_the_interface": true, "energy_eV": {"r2SCAN": 0.0, "HSE06": 0.0}, "band_offset_shift_eV": {"r2SCAN": null, "HSE06": null}}, {"relaxed_in": "r2SCAN", "place": "the interior of In₀.₂₅Ga₀.₇₅As", "sort": "in place of As", "height_over_the_boundary_A": 13.2, "neighbours": "3 Ga at 2.55 to 2.57 Å and 1 In at 2.66 Å", "replaces_atom": 113, "counts_as_the_interface": false, "energy_eV": {"r2SCAN": -0.05, "HSE06": -0.04}}], "change_in_an_electrons_potential_energy": {"about": "In r²SCAN, with the dopant on that lowest site: the median over the other atoms in slices of 4 Å, against the deep atoms of GaAs.", "height_over_the_boundary_A": [-26, -22, -18, -14, -10, -6, -2, 1, 6, 10, 14, 18, 22, 26, 29], "eV": [0.06, 0.05, 0.03, 0.0, -0.04, -0.11, -0.24, -0.34, -0.16, -0.02, 0.03, 0.07, 0.08, 0.08, 0.07]}, "why_null": ["For r²SCAN's shift, HSE06's shift, the lower density's shift and a shift in sites: the doped cell has a partly filled band or bent bands, so that the shift depends on where it's read."], "structures": {"about": "Cartesian positions in Å, both relaxed in r²SCAN. The doped one has the lowest site at the interface, and began from PET-MAD's relaxed structure. Atoms count from 1.", "cell": [[8.0147, 0.0, 0.0], [0.0, 8.0147, 0.0], [0.0, 0.0, 57.7388]], "boundary_z": 27.62, "clean": ["As 4.007 2.028 0.699", "As -0.001 6.035 0.699", "As 4.007 5.987 0.699", "As -0.001 1.980 0.699", "Ga -0.001 0.000 2.137", "Ga 4.007 4.008 2.137", "Ga 4.007 0.000 2.095", "Ga -0.001 4.007 2.095", "As 2.012 0.000 3.533", "As 6.020 4.007 3.533", "As 6.001 0.000 3.533", "As 1.994 4.007 3.533", "Ga 2.003 2.004 4.950", "Ga 6.010 6.011 4.950", "Ga 2.003 6.011 4.950", "Ga 6.011 2.004 4.950", "As 4.007 2.006 6.367", "As 0.000 6.014 6.367", "As 4.007 6.008 6.367", "As 0.000 2.001 6.367", "Ga 0.000 0.000 7.786", "Ga 4.007 4.007 7.786", "Ga 4.007 0.000 7.781", "Ga -0.001 4.007 7.781", "As 2.004 0.000 9.200", "As 6.011 4.007 9.201", "As 6.010 0.000 9.201", "As 2.002 4.007 9.201", "Ga 2.003 2.003 10.618", "Ga 6.010 6.011 10.617", "Ga 2.003 6.011 10.617", "Ga 6.011 2.004 10.618", "As 4.007 2.003 12.034", "As 0.000 6.011 12.034", "As 4.007 6.010 12.034", "As 0.000 2.003 12.034", "Ga 0.000 0.000 13.451", "Ga 4.007 4.007 13.451", "Ga 4.007 -0.001 13.451", "Ga 0.000 4.007 13.451", "As 2.003 -0.001 14.868", "As 6.010 4.007 14.868", "As 6.011 0.000 14.868", "As 2.004 4.007 14.868", "Ga 2.003 2.003 16.285", "Ga 6.011 6.011 16.285", "Ga 2.003 6.010 16.285", "Ga 6.011 2.003 16.285", "As 4.007 2.002 17.702", "As 0.000 6.009 17.702", "As 4.007 6.011 17.702", "As 0.000 2.004 17.702", "Ga 0.000 -0.001 19.116", "Ga 4.007 4.007 19.117", "Ga 4.007 -0.001 19.121", "Ga 0.000 4.006 19.121", "As 2.001 -0.001 20.536", "As 6.008 4.007 20.536", "As 6.013 -0.001 20.536", "As 2.006 4.006 20.536", "Ga 2.003 2.003 21.953", "Ga 6.011 6.010 21.953", "Ga 2.003 6.010 21.952", "Ga 6.010 2.003 21.953", "As 4.007 1.994 23.369", "As -0.001 6.001 23.369", "As 4.007 6.020 23.369", "As -0.001 2.012 23.369", "Ga -0.001 -0.001 24.765", "Ga 4.007 4.007 24.765", "Ga 4.006 0.000 24.808", "Ga -0.001 4.007 24.808", "As 1.979 0.000 26.203", "As 5.986 4.007 26.203", "As 6.034 -0.001 26.203", "As 2.027 4.007 26.203", "Ga 2.003 2.003 27.622", "Ga 6.010 6.011 27.622", "Ga 2.002 6.011 27.622", "Ga 6.010 2.003 27.622", "As 4.006 1.900 29.031", "As -0.001 5.907 29.031", "As 4.006 6.116 29.031", "As -0.001 2.108 29.031", "In -0.002 0.000 30.529", "In 4.005 4.008 30.529", "Ga 4.006 0.001 30.583", "Ga -0.002 4.008 30.583", "As 2.067 0.001 32.084", "As 6.074 4.008 32.084", "As 5.945 0.001 32.084", "As 1.937 4.008 32.084", "Ga 2.002 2.005 33.498", "Ga 6.009 6.012 33.498", "Ga 2.002 6.012 33.497", "Ga 6.009 2.004 33.498", "As 4.006 1.923 34.911", "As -0.002 5.930 34.911", "As 4.005 6.093 34.911", "As -0.002 2.086 34.911", "In -0.001 0.001 36.434", "In 4.006 4.009 36.435", "Ga 4.006 0.001 36.441", "Ga -0.002 4.008 36.442", "As 2.079 0.001 37.966", "As 6.086 4.008 37.966", "As 5.934 0.001 37.965", "As 1.926 4.008 37.966", "Ga 2.003 2.005 39.379", "Ga 6.010 6.012 39.380", "Ga 2.002 6.012 39.379", "Ga 6.010 2.004 39.379", "As 4.006 1.927 40.793", "As -0.001 5.934 40.793", "As 4.006 6.090 40.793", "As -0.001 2.083 40.793", "In 0.000 0.001 42.320", "In 4.008 4.008 42.320", "Ga 4.007 0.001 42.320", "Ga 0.000 4.008 42.320", "As 2.081 0.001 43.848", "As 6.089 4.008 43.848", "As 5.933 0.001 43.847", "As 1.925 4.008 43.847", "Ga 2.003 2.005 45.261", "Ga 6.011 6.012 45.262", "Ga 2.003 6.012 45.261", "Ga 6.010 2.004 45.261", "As 4.007 1.928 46.675", "As 0.000 5.936 46.675", "As 4.007 6.088 46.675", "As 0.000 2.080 46.675", "In 0.000 0.001 48.206", "In 4.008 4.008 48.207", "Ga 4.007 0.001 48.199", "Ga 0.000 4.008 48.199", "As 2.085 0.001 49.730", "As 6.093 4.008 49.730", "As 5.930 0.000 49.729", "As 1.923 4.008 49.730", "Ga 2.004 2.004 51.143", "Ga 6.011 6.012 51.143", "Ga 2.004 6.011 51.143", "Ga 6.011 2.004 51.143", "As 4.007 1.939 52.557", "As 0.000 5.947 52.557", "As 4.007 6.076 52.557", "As 0.000 2.068 52.557", "In 0.000 0.000 54.111", "In 4.007 4.007 54.112", "Ga 4.007 0.000 54.058", "Ga 0.000 4.007 54.058", "As 2.108 0.000 55.610", "As 6.115 4.007 55.610", "As 5.906 0.000 55.609", "As 1.899 4.008 55.610", "Ga 2.003 2.004 57.019", "Ga 6.011 6.011 57.019", "Ga 2.003 6.011 57.019", "Ga 6.010 2.004 57.019"], "doped": ["As 3.999 2.043 0.682", "As -0.008 6.051 0.682", "As 3.999 6.002 0.682", "As -0.008 1.995 0.682", "Ga -0.008 0.017 2.118", "Ga 3.999 4.024 2.118", "Ga 3.999 0.017 2.074", "Ga -0.008 4.025 2.074", "As 2.005 0.022 3.511", "As 6.013 4.030 3.511", "As 5.993 0.022 3.511", "As 1.986 4.030 3.511", "Ga 1.995 2.027 4.925", "Ga 6.003 6.035 4.925", "Ga 1.996 6.035 4.925", "Ga 6.003 2.027 4.925", "As 3.999 2.035 6.340", "As -0.008 6.042 6.341", "As 3.999 6.037 6.340", "As -0.008 2.029 6.340", "Ga -0.008 0.030 7.757", "Ga 3.999 4.037 7.757", "Ga 3.999 0.030 7.751", "Ga -0.008 4.037 7.752", "As 1.997 0.035 9.169", "As 6.004 4.042 9.169", "As 6.002 0.035 9.169", "As 1.995 4.042 9.169", "Ga 1.996 2.040 10.584", "Ga 6.002 6.048 10.582", "Ga 1.997 6.048 10.582", "Ga 6.003 2.040 10.584", "As 4.000 2.045 12.000", "As -0.008 6.054 11.996", "As 4.000 6.052 11.999", "As -0.008 2.045 11.999", "Ga -0.008 0.042 13.411", "Ga 4.000 4.051 13.413", "Ga 4.000 0.042 13.414", "Ga -0.008 4.052 13.409", "As 1.995 0.047 14.828", "As 6.005 4.057 14.826", "As 6.005 0.047 14.828", "As 1.995 4.057 14.826", "Ga 1.993 2.054 16.237", "Ga 6.003 6.060 16.244", "Ga 1.996 6.060 16.244", "Ga 6.006 2.054 16.237", "As 4.000 2.061 17.645", "As -0.008 6.062 17.661", "As 4.000 6.066 17.661", "As -0.008 2.058 17.658", "Ga -0.008 0.055 19.070", "Ga 4.000 4.057 19.067", "Ga 4.000 0.065 19.063", "Ga -0.008 4.060 19.078", "As 1.999 0.063 20.482", "As 5.998 4.062 20.490", "As 6.000 0.064 20.482", "As 2.002 4.061 20.490", "Ga 1.992 2.060 21.908", "Ga 5.999 6.076 21.889", "Ga 2.001 6.075 21.889", "Ga 6.006 2.060 21.908", "As 3.999 2.047 23.327", "As -0.007 6.078 23.290", "As 4.000 6.077 23.319", "As -0.008 2.073 23.336", "Ga -0.008 0.053 24.719", "Ga 3.999 4.063 24.713", "Ga 4.000 0.052 24.761", "Ga -0.007 4.094 24.733", "As 1.972 0.044 26.166", "As 5.989 4.085 26.144", "As 6.027 0.043 26.166", "As 2.010 4.085 26.145", "Ga 1.929 2.078 27.521", "Ga 6.010 6.059 27.601", "Ga 1.990 6.060 27.602", "Ga 6.073 2.078 27.521", "Se 4.001 1.915 28.996", "As -0.008 5.929 29.013", "As 4.000 6.140 29.016", "As -0.007 2.130 29.006", "In -0.008 0.016 30.515", "In 4.000 4.077 30.573", "Ga 4.000 -0.047 30.671", "Ga -0.007 4.024 30.563", "As 2.035 -0.026 32.104", "As 6.083 3.981 32.081", "As 5.964 -0.026 32.104", "As 1.917 3.981 32.081", "Ga 1.993 1.979 33.515", "Ga 6.025 5.982 33.519", "Ga 1.974 5.982 33.519", "Ga 6.007 1.980 33.516", "As 4.000 1.906 34.918", "As -0.008 5.873 34.953", "As 4.000 6.071 34.897", "As -0.007 2.059 34.928", "In -0.007 -0.036 36.447", "In 4.000 3.996 36.442", "Ga 4.000 -0.028 36.446", "Ga -0.007 3.967 36.489", "As 2.075 -0.029 37.972", "As 6.069 3.971 37.987", "As 5.925 -0.028 37.972", "As 1.931 3.971 37.987", "Ga 2.006 1.969 39.398", "Ga 6.001 5.983 39.389", "Ga 1.998 5.983 39.389", "Ga 5.994 1.969 39.398", "As 4.000 1.889 40.817", "As -0.008 5.910 40.798", "As 4.000 6.063 40.803", "As -0.008 2.055 40.797", "In -0.008 -0.024 42.327", "In 3.999 3.981 42.329", "Ga 3.999 -0.032 42.339", "Ga -0.008 3.983 42.324", "As 2.070 -0.023 43.857", "As 6.082 3.988 43.852", "As 5.928 -0.023 43.857", "As 1.916 3.987 43.852", "Ga 1.994 1.985 45.265", "Ga 6.004 5.990 45.268", "Ga 1.993 5.990 45.268", "Ga 6.004 1.985 45.265", "As 3.999 1.914 46.675", "As -0.008 5.919 46.680", "As 3.999 6.072 46.677", "As -0.008 2.066 46.678", "In -0.008 -0.013 48.206", "In 3.999 3.994 48.206", "Ga 3.999 -0.012 48.197", "Ga -0.009 3.994 48.201", "As 2.077 -0.006 49.727", "As 6.083 4.001 49.728", "As 5.921 -0.006 49.727", "As 1.914 4.001 49.728", "Ga 1.995 1.999 51.138", "Ga 6.002 6.007 51.138", "Ga 1.996 6.007 51.138", "Ga 6.003 1.999 51.138", "As 3.999 1.940 52.550", "As -0.009 5.948 52.549", "As 3.999 6.076 52.550", "As -0.009 2.068 52.550", "In -0.008 0.001 54.103", "In 3.999 4.009 54.103", "Ga 3.999 0.003 54.048", "Ga -0.008 4.010 54.047", "As 2.100 0.009 55.598", "As 6.108 4.017 55.597", "As 5.898 0.009 55.598", "As 1.890 4.017 55.597", "Ga 1.995 2.015 57.004", "Ga 6.003 6.022 57.004", "Ga 1.995 6.022 57.004", "Ga 6.003 2.015 57.004"]}, "run_times": ["r²SCAN relaxation in our DFT code, 19 runs (160 atoms): 259 to 900 s each on 16 vCPUs (AMD EPYC).", "search of the dopant's sites with the learned potential PET-MAD (160 atoms): 111 s on 16 vCPUs (Intel Xeon).", "r²SCAN single point in our DFT code, 13 runs (160 atoms): 293 to 552 s each on 32 vCPUs (AMD EPYC).", "HSE06 single point in our DFT code, 10 runs (160 atoms): 216 to 302 s each on 32 vCPUs (AMD EPYC).", "r²SCAN single point in our DFT code, 10 runs (160 atoms): 93 to 229 s each on 16 vCPUs (AMD EPYC, Intel Xeon).", "r²SCAN relaxation in our DFT code, 4 runs (320 atoms): 176 to 472 s each on 32 vCPUs (AMD EPYC).", "r²SCAN single point in our DFT code, 4 runs (320 atoms): 582 to 1,375 s each on 60 vCPUs (AMD EPYC, Intel Xeon).", "r²SCAN band edges of a bulk crystal in our DFT code, 4 runs (2 to 8 atoms): 2 to 16 s each on 16 vCPUs (AMD EPYC).", "HSE06 band edges of a bulk crystal in our DFT code, 2 runs (2 to 8 atoms): 8 to 35 s each on 16 vCPUs (AMD EPYC)."]}